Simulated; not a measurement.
{"formula": "BaNbF6", "space_group": "C2/m", "property": "effective masses", "method": {"name": "r²SCAN without spin–orbit coupling or phonons, as the bare bands' conductivity masses, averaged over each edge's carriers at 300 K", "program": "The DFT code and BoltzTraP2 26.3.1", "known_error": "We have no test on magnets or on bands as narrow as its electrons' and holes', whose masses depend strongly on the functional, and whose real carriers often hop as small polarons."}, "notes": ["A carrier's mass is the harmonic mean over directions.", "The distance to the next band is the least at one k-point, among the states within 0.1 eV of the edge.", "A density-of-states mass is that of one band with both spins which would hold as many carriers.", "The moments are held in their order, which a real crystal may have lost at 300 K. Another order, even of nearly the same energy, can halve or double a heavy mass.", "Values are capped at 50 mₑ. A heavier mass is only rough, and the interpolation's noise can make it far too light.", "Coordinates of k are in the reciprocal axes of the conventional cell.", "The remaining notes are on the crystal's structure and ground state.", "r²SCAN can choose the wrong magnetic order, or give one to a crystal that really has none."], "caution": "Some of these results are doubtful; see the notes after them.", "values": {"electron_mass_mₑ": 8.5, "electron_masses_by_direction_mₑ": {"at 9° from the normal to the bc plane": 7.2, "across that direction": 9.3}, "electron_density_of_states_mass_mₑ": 5.7, "effective_density_of_conduction_states_at_300_K_per_cm3": 3.5e+20, "conduction_bottom_at": "zone-boundary point k = (0.5, 0.5, −0.5)", "distance_to_the_next_conduction_band_of_its_spin_eV": 0.06, "distance_to_the_conduction_bottom_of_the_other_spin_eV": 0.44, "hole_mass_mₑ": 39, "hole_masses_by_direction_mₑ": {"normal to the ab plane": 18, "along a": "over 50", "along b": "over 50"}, "hole_density_of_states_mass_mₑ": 18, "effective_density_of_valence_states_at_300_K_per_cm3": 1.9e+21, "valence_top_at": "zone-boundary point k = (1, 0, −0.5)", "distance_to_the_next_valence_band_of_its_spin_eV": "over 3", "distance_to_the_valence_top_of_the_other_spin_eV": "over 3"}, "structure": {"cell": {"a": 6.718, "b": 7.646, "c": 4.822, "beta": 100.92}, "sites": [["Ba", "2a", 0, 0, 0], ["Nb", "2d", 0, 0.5, 0.5], ["F", "4i", 0.2131, 0, 0.5624], ["F", "8j", 0.1041, 0.317, 0.7775]], "relaxed_in": "r²SCAN", "starting_structure": "a calculated one from the Open Quantum Materials Database"}, "ground_state": {"method": "r²SCAN", "program": "dft", "energy_above_hull_meV_per_atom": 39, "magnetic_order": "ferromagnetic", "kind_of_order_is_decided_in_this_method": false}, "notes_on_the_results": {"notes": ["Holes, whose edge lies at the zone-boundary point k = (1, 0, −0.5): 18.0 mₑ normal to the ab plane, 60 along a and 180 along b, with a harmonic mean of 38.5. Their density-of-states mass, that of one band with both spins which would hold as many carriers as all their valleys do, is 17.8 mₑ. At the edge's own wavevector, the next band of its spin lies 5.29 eV lower. Among the states within 0.1 eV of the edge, that vertical distance falls to about 4.97 eV. The other spin's edge lies about 5.01 eV lower.", "The gap of these bands, 0.75 eV, is well under HSE06's, 2.27, so their edges may be other states than the real ones, or have other shapes.", "The remaining notes are on the crystal's structure and ground state.", "The magnetic order is undecided, since the lowest states are too close to rank with confidence.", "The gap depends on the order: in r²SCAN and on the same k-points, another state, with opposed spins and no net moment, has a gap that is 0.09 eV wider.", "Without a U, the gap in r²SCAN of a compound with moments on an open d shell can be several times too narrow."]}, "run_times": {"this_property": ["r²SCAN single point with band energies, 5 runs (8 atoms, 360 k-points, spin-polarised): from 18 s (bands at 125 k-points) to 36 s (bands at 1 k-point) on 16 vCPUs, summing to 1.9 min.", "BoltzTraP2, band interpolation and Boltzmann transport (8 atoms, 4 bands, 289 irreducible k-points): 6 s on 4 vCPUs (Intel Xeon).", "Together these used 31 vCPU-minutes."]}}